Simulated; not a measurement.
{"formula": "PaPuMoO6", "space_group": "P-31c", "property": "relaxed structure and formation energy", "method": {"name": "r²SCAN+U (U = 1 eV on Pu and 2.7 eV on Mo)", "program": "dft", "known_error": "On 18 oxides and halides of Np and Pu in our tests, each left out of the fit of its elements' energies, it missed measured formation enthalpies by 0.04 eV per atom on average, but, partly against estimated enthalpies, it put some halides 0.05 to 0.27 too low."}, "notes": ["A learned potential took the relaxation's first steps, and DFT finished it. No distortion of lower symmetry was looked for, except any that an order of spins or orbitals brings, so the crystal may be unstable against one.", "The values with spin–orbit coupling rest on a further run, with no atom moved and the spins started along c. All the others leave it out.", "The hull is built from a list of measured and predicted phases of these elements, in the same method. Most of those were relaxed by a learned potential and then loosely by DFT, which in a few left the potential's cell as it was.", "The energies of the metals with a U, and of O₂, F₂ and Cl₂, each have a shift that is fitted to measured formation enthalpies.", "The density takes Pu's mass number as 244.", "The formation energy is relative to tetragonal Pa, Pu's fitted energy, Mo's fitted energy and O₂'s fitted energy.", "Our list of phases has no other structure of this formula, so none was compared.", "Few compounds of Pa have been made, so a missing competing phase is likelier than usual.", "The moments on plutonium are the spins alone, without the orbital moment, which opposes the spin and is usually as large or larger. The real moments on plutonium, and their order, may be quite different, or they may vanish.", "Protactinium and plutonium have no stable isotopes, so this crystal is radioactive.", "The formation energy isn't corrected for spin–orbit coupling.", "The gap in r²SCAN+U may be too narrow, but a U on Mo or W can also open a gap in a crystal that is really a metal.", "r²SCAN+U can choose the wrong magnetic order, or give one to a crystal that really has none."], "caution": "Some of these results are doubtful; see the notes after them.", "values": {"formation_energy_eV_per_atom": -3.175, "energy_above_hull_meV_per_atom": 144, "band_gap_eV": 0.93, "gap_is_direct": false, "least_direct_gap_eV": 0.98, "density_g_per_cm3": 8.57, "volume_Å3_per_atom": 14.36, "magnetic_order": "ferromagnetic", "kind_of_order_is_decided_in_this_method": true, "net_moment_μB_per_formula_unit": 7.0, "band_gap_with_spin_orbit_eV": 1.12, "dimensions_of_bonding": 3, "is_polar": false, "nearest_neighbours_Å": {"Mo–O": 2.12, "Pa–O": 2.19, "Pu–O": 2.28}, "neighbours": {"Pa": "6 O at 2.19 Å [PaO₆ octahedron, angles 83 to 96°]", "Pu": "6 O at 2.28 Å [PuO₆ octahedron]", "Mo": "6 O at 2.12 Å [MoO₆ octahedron, angles 85 to 94°]", "O": "1 Mo at 2.12 Å, 1 Pa at 2.19 Å and 1 Pu at 2.28 Å"}, "shortest_distances_of_other_pairs_Å": {"Pa–Mo": 3.2}, "lowest_mixture_of_other_formulas": [{"formula": "PaPuO4", "space_group": "P4/mmm", "share_of_atoms": 0.667, "formation_energy_eV_per_atom": -3.952, "structure_is_from": "the Materials Project"}, {"formula": "MoO2", "space_group": "P4_2/mnm", "share_of_atoms": 0.333, "formation_energy_eV_per_atom": -2.052, "structure_is_from": "the Materials Project"}], "energy_above_that_mixture_meV_per_atom": 144}, "structure": {"cell": {"a": 5.537, "c": 9.738}, "sites": [["Pa", "2c", "1/3", "2/3", 0.25], ["Pu", "2b", 0, 0, 0], ["Mo", "2d", "2/3", "1/3", 0.25], ["O", "12i", 0.0091, 0.3419, 0.6343]], "relaxed_in": "r²SCAN+U (U = 1 eV on Pu and 2.7 eV on Mo)", "before_relaxation": {"source": "a calculated one from the Alexandria database", "space_group": "P-31c", "cell": {"a": 5.586, "c": 9.696}, "sites": [["Pa", "2c", "1/3", "2/3", 0.25], ["Pu", "2b", 0, 0, 0], ["Mo", "2d", "2/3", "1/3", 0.25], ["O", "12i", 0.0061, 0.3396, 0.6329]]}}, "notes_on_the_results": {"notes": ["Through its 6 O, Pa shares edges with 3 Mo, and corners with 6 Pu. Through its 6 O, Pu shares corners with 6 Pa and 6 Mo. Through its 6 O, Mo shares edges with 3 Pa, and corners with 6 Pu.", "Occupations of the f and d shells' natural orbitals, out of 1 for each spin, with U = 2.7 eV on Mo and 1 eV on Pu: Pu, majority 0.99 × 4, 0.19 × 2, 0.16 and minority 0.09 × 2, 0.08, 0.03 × 3, 0.00; Mo, majority 0.96, 0.93 × 2, 0.31 × 2 and minority 0.26 × 2, 0.11 × 2, 0.10. These 5f orbitals are found without spin–orbit coupling, which would mix them, so the real states are combinations of them.", "The electrons with a U may settle in several states, and this is the lowest that a search found in this cell.", "The band gap is indirect, from M to Γ. Both edges of the gap belong to the majority spin. The least direct gap within one spin lies at M.", "Spin–orbit coupling changes the gap by at most a third, and on average narrows the direct gaps by under a third of the least one, so the bands are taken not to be inverted by it."]}, "run_times": {"relaxation_and_ground_state": ["The learned potential PET-OMat, first guess at the structure, which DFT may not use (18 atoms): 9 s on 4 vCPUs (AMD EPYC).", "r²SCAN+U single point, 8 runs (18 atoms, spin-polarised): from 40 s (32 k-points, light settings) to 1.8 min (48 k-points, light settings) on 4 vCPUs (Intel Xeon), summing to 8.4 min.", "r²SCAN+U single point, 7 runs (spin-polarised): from 21 s (36 atoms, 24 k-points, light settings) to 10 min (36 atoms, 96 k-points) on 16 vCPUs, summing to 14 min.", "r²SCAN+U search for the lowest filling of the orbitals, 2 runs (18 atoms, 12 k-points, spin-polarised, light settings): 33 to 66 s each on 4 vCPUs.", "r²SCAN+U relaxation, 3 runs (spin-polarised): from 25 s (18 atoms, 75 k-points, 2 steps) to 7.7 min (36 atoms, 45 k-points, 6 steps) on 16 vCPUs, summing to 9.0 min.", "r²SCAN+U single point with band energies, 2 runs (18 atoms, 192 k-points, spin-polarised): 21 s (bands at 9 k-points) and 50 s (bands at 72 k-points) on 16 vCPUs (AMD EPYC).", "r²SCAN+U single point with band energies (18 atoms, 48 k-points, bands at 13 k-points, spin-polarised): 99 s on 4 vCPUs (Intel Xeon).", "r²SCAN+U+SOC single point with band energies, 2 runs (18 atoms, 48 k-points): 2.6 min (bands at 13 k-points) and 6.8 min (with a search for the band edges over many further k-points) on 16 vCPUs (Intel Xeon).", "Together these used 9.7 vCPU-hours."]}}